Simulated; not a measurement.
{"property": "energy of a planar fault", "host": "BN", "host_structure": "zinc-blende", "fault": "antiphase boundary on (1 1 0)", "condition": "−2% of biaxial strain", "series": ["The antiphase boundary on (1 1 0) in zinc-blende BN, by biaxial strain"], "definition": "The energy is the excess over the perfect crystal, for each unit of the fault's area. The two elements change places across the boundary, so that as built like atoms bond, as many of each. As it relaxed, its two sides moved 0.2 Å sideways from the ideal structure's. The strain lies in the fault's plane, and the crystal is free along the normal.", "method": "r²SCAN, with plane waves and PAW, in a periodic cell of 92 atoms with no vacuum, and two boundaries in its 59 Å. Its structure was searched for in the unstrained neutral crystal. The learned potential PET-MAD relaxed 4 shaken starts, and 4 in cells doubled in the plane. r²SCAN relaxed the ideal structure, the potential's lowest and a shake of the best, with the atoms and the cell's third vector free. No atom was added or removed. The best was then shaken and relaxed again with the biaxial strain, so a quite different form that this favours would be missed. The plane waves faded out smoothly about a cutoff of 510 eV, with Gaussian smearing of 0.01 eV, and energies are taken to zero width. It was relaxed on 11×8×1 k-points, and its energy is on 18×13×1. The DFT code's search for lower electronic states ran on each final structure, and included magnetic ones. HSE06, PBEsol and LDA repeated it as single points on r²SCAN's structures, at 480, 480 and 480 eV. The structures were scaled by 0.999 for PBEsol and 0.992 for LDA, which brings the pure host to that functional's own volume. HSE06 took the coarser mesh, and its energies add r²SCAN's change from that to the finer one. TASK gave band edges alone. There is no spin–orbit coupling, and no vibration or temperature. Neighbours are listed out to 1.91 Å, or to 1.22 times the nearest one's distance if that is more.", "known_errors": "Boundaries of this sort haven't been checked against measurements. Cells half as long again moved 14 faults' energies by 1.2 mJ/m² (0.5%) on average, and at most by 9 (2.5%). A search with about three times the starts changed none of 19 boundaries drawn at random. The effect of strain or of carriers hasn't been checked against measurements.", "fault_energy_mJ_per_m2": {"r2SCAN": 6537, "HSE06": 6469, "PBEsol": 6152, "LDA": 6321}, "agreement": "The methods agree on the sign. They span 385, or 6% of their mean size.", "band_edges": {"about": "These are one-electron levels of the repeated cell, with no exciton. Each shift is from the perfect crystal's edge, aligned by the atoms' potentials midway between faults, and a narrowing over the gap means that the bands overlap. r²SCAN looked for the edges at the crystal's valleys and along lines of the plane's zone, and the other functionals took its best k-points, which are in the cell's first two reciprocal vectors. A share is a level's within 4 Å of a fault's middle, where 26% of the atoms lie. A level that the fault binds weakly or repels depends on the faults' spacing. A shift away from the gap comes from the repetition, and a lone fault has none. Against 12 measured falls of an exciton's energy at stacking faults, HSE06's narrowing had a median error of 23% (0.03 eV). It was within 15% for six of seven faults in 4H-SiC and 78% too large for the (4,1) fault, and 31 to 52% too small in GaN, ZnO and GaAs. Other boundaries' levels weren't checked. Cells half as long again moved five narrowings by 0.02 eV (14%) on average, and more than doubled 3C-SiC's, which is polar.", "HSE06": {"perfect_gap_eV": 5.567, "narrowing_eV": 1.118, "last_filled_level": {"shift_eV": 1.114, "share_near_a_fault": 0.9, "k_in_the_plane": [0.0, 0.0]}, "first_empty_level": {"shift_eV": -0.003, "share_near_a_fault": 0.26, "k_in_the_plane": [0.0, 0.0]}}, "r2SCAN": {"perfect_gap_eV": 4.769, "narrowing_eV": 1.172, "last_filled_level": {"shift_eV": 1.135, "share_near_a_fault": 0.9, "k_in_the_plane": [0.0, 0.0]}, "first_empty_level": {"shift_eV": -0.037, "share_near_a_fault": 0.33, "k_in_the_plane": [0.0, 0.0]}}, "TASK": {"perfect_gap_eV": 5.191, "narrowing_eV": 1.391, "last_filled_level": {"shift_eV": 1.322, "share_near_a_fault": 0.92, "k_in_the_plane": [0.0, 0.0]}, "first_empty_level": {"shift_eV": -0.068, "share_near_a_fault": 0.4, "k_in_the_plane": [0.0, 0.0]}}, "agreement_on_the_narrowing": "The methods agree on the sign. They span 0.273, or 22% of their mean size."}, "at_the_fault_r2SCAN": {"energy_for_each_cell_of_the_plane_meV": 3610.5, "area_of_that_cell_ang2": 8.85, "on_the_coarser_mesh_mJ_per_m2": 6537, "expansion_along_the_normal_ang": 0.07, "nearest_inequivalent_atoms": [{"element": "N", "height_ang": -4.53, "neighbours_ang": "2 B at 1.533, 2 B at 1.554", "bader_charge_e": -2.28}, {"element": "B", "height_ang": -4.52, "neighbours_ang": "2 N at 1.533, 1 N at 1.558, 1 N at 1.564", "bader_charge_e": 2.27}, {"element": "B", "height_ang": -3.25, "neighbours_ang": "2 N at 1.533, 1 N at 1.541, 1 N at 1.554", "bader_charge_e": 2.28}, {"element": "N", "height_ang": -3.23, "neighbours_ang": "2 B at 1.533, 2 B at 1.563", "bader_charge_e": -2.26}, {"element": "N", "height_ang": -1.98, "neighbours_ang": "2 B at 1.527, 2 B at 1.542", "bader_charge_e": -2.28}, {"element": "B", "height_ang": -1.95, "neighbours_ang": "2 N at 1.527, 1 N at 1.563, 1 N at 1.581", "bader_charge_e": 2.27}, {"element": "B", "height_ang": -0.67, "neighbours_ang": "1 N at 1.544, 2 N at 1.550, 1 B at 1.677", "bader_charge_e": 1.54}, {"element": "N", "height_ang": -0.67, "neighbours_ang": "1 N at 1.512, 2 B at 1.550, 1 B at 1.581", "bader_charge_e": -1.54}]}, "perfect_crystal_r2SCAN": {"space_group": "F-43m (216)", "unstrained_cell_to_which_the_indices_refer": {"a_ang": 3.61, "b_ang": 3.61, "c_ang": 3.61, "alpha": 90.0, "beta": 90.0, "gamma": 90.0}, "bulk_modulus_at_fixed_shape_and_sites_GPa": 391, "unstrained_gap_eV": 5.0, "stress_xx_yy_zz_GPa_tension_positive": [-25.0, -20.4, 0.0], "atoms": [{"element": "B", "neighbours_ang": "2 N at 1.533, 2 N at 1.556", "bader_charge_e": 2.28}, {"element": "N", "neighbours_ang": "2 B at 1.533, 2 B at 1.556", "bader_charge_e": -2.28}]}, "structure_r2SCAN": {"space_group": "Pmma (51)", "cell_ang": [[2.501, 0.0, 0.0], [0.0, 3.537, 0.0], [0.0, 0.0, 59.119]], "atoms_ang": ["B 1.251 1.891 0.572", "N 0.000 2.778 0.572", "B 0.000 0.122 1.854", "N 1.251 1.009 1.854", "B 1.251 1.891 3.136", "N 0.000 2.778 3.136", "B 0.000 0.122 4.418", "N 1.251 1.009 4.418", "B 1.251 1.891 5.700", "N 0.000 2.778 5.701", "B 0.000 0.122 6.983", "N 1.251 1.009 6.982", "B 1.251 1.890 8.263", "N 0.000 2.777 8.266", "B 0.000 0.123 9.549", "N 1.251 1.009 9.543", "B 1.251 1.889 10.824", "N 0.000 2.775 10.838", "B 0.000 0.132 12.120", "N 1.251 1.008 12.089", "B 1.251 1.828 13.398", "N 0.000 2.743 13.401", "N 0.000 -0.090 14.738", "B 1.251 0.825 14.741", "N 1.251 1.644 16.050", "B 0.000 2.520 16.019", "N 0.000 -0.123 17.301", "B 1.251 0.763 17.315", "N 1.251 1.643 18.596", "B 0.000 2.529 18.590", "N 0.000 -0.125 19.873", "B 1.251 0.762 19.876", "N 1.251 1.643 21.157", "B 0.000 2.530 21.156", "N 0.000 -0.125 22.438", "B 1.251 0.762 22.439", "N 1.251 1.643 23.721", "B 0.000 2.530 23.721", "N 0.000 -0.125 25.003", "B 1.251 0.761 25.003", "N 1.251 1.643 26.285", "B 0.000 2.530 26.285", "N 0.000 -0.125 27.567", "B 1.251 0.761 27.567", "N 1.251 1.643 28.849", "B 0.000 2.530 28.849", "N 0.000 -0.125 30.132", "B 1.251 0.761 30.132", "N 1.251 1.643 31.414", "B 0.000 2.530 31.414", "N 0.000 -0.125 32.696", "B 1.251 0.761 32.696", "N 1.251 1.643 33.978", "B 0.000 2.530 33.978", "N 0.000 -0.125 35.260", "B 1.251 0.762 35.260", "N 1.251 1.643 36.542", "B 0.000 2.530 36.543", "N 0.000 -0.125 37.826", "B 1.251 0.762 37.823", "N 1.251 1.643 39.103", "B 0.000 2.529 39.109", "N 0.000 -0.123 40.398", "B 1.251 0.763 40.384", "N 1.251 1.644 41.649", "B 0.000 2.520 41.680", "N 0.000 -0.090 42.961", "B 1.251 0.825 42.957", "B 1.251 1.828 44.301", "N 0.000 2.743 44.298", "B 0.000 0.132 45.579", "N 1.251 1.008 45.610", "B 1.251 1.889 46.875", "N 0.000 2.775 46.861", "B 0.000 0.123 48.149", "N 1.251 1.009 48.156", "B 1.251 1.890 49.435", "N 0.000 2.777 49.432", "B 0.000 0.122 50.716", "N 1.251 1.009 50.717", "B 1.251 1.891 51.999", "N 0.000 2.778 51.998", "B 0.000 0.122 53.280", "N 1.251 1.009 53.281", "B 1.251 1.891 54.563", "N 0.000 2.778 54.563", "B 0.000 0.122 55.845", "N 1.251 1.009 55.845", "B 1.251 1.891 57.127", "N 0.000 2.778 57.127", "B 0.000 0.122 58.409", "N 1.251 1.009 58.409"]}, "run_times": ["r²SCAN relaxation of the perfect crystal, in the DFT code (2 atoms): 6 s on 8 vCPUs (AMD EPYC).", "a search of a boundary's structures on the learned potential PET-MAD (92 atoms): 95 s on 16 vCPUs (AMD EPYC).", "r²SCAN relaxation of a fault, with single points of it and of the perfect crystal, in the DFT code (92 atoms): 1,426 s on 16 vCPUs (AMD EPYC).", "r²SCAN relaxation of a fault under its strain or carriers, with single points of it and of the perfect crystal, in the DFT code (92 atoms): 1,801 s on 16 vCPUs (Intel Xeon).", "HSE06 single points on r²SCAN's structures, in the DFT code (92 atoms): 688 s on 32 vCPUs (Intel Xeon).", "PBEsol search for the perfect crystal's volume, in the DFT code (2 atoms): 4 s on 8 vCPUs (AMD EPYC).", "PBEsol single points on r²SCAN's structures, in the DFT code, 2 runs (92 atoms): 106 to 175 s each on 16 vCPUs (Intel Xeon).", "LDA search for the perfect crystal's volume, in the DFT code (2 atoms): 3 s on 8 vCPUs (AMD EPYC).", "LDA single points on r²SCAN's structures, in the DFT code, 2 runs (92 atoms): 105 to 184 s each on 16 vCPUs (Intel Xeon).", "TASK single points on r²SCAN's structures, in the DFT code, 2 runs (92 atoms): 177 to 188 s each on 16 vCPUs (Intel Xeon)."]}